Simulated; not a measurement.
{"formula": "InN", "space_group": "P6_3mc", "property": "Bader charges", "method": {"name": "r²SCAN, with Bader's analysis of the density", "program": "our DFT code", "known_error": "In our tests on over 100 crystals, our DFT code's and VASP's mean charges of an element differed by 0.01 e in the median, and by about 0.3 e at most, in perchlorates, where our DFT code's match a calculation with all the electrons."}, "notes": ["A Bader charge is not an oxidation state: in a salt it's usually smaller, and in an alloy it also counts how the atoms share the space.", "Our own script averages the atoms' charges, and gives any maximum of the density on a bond between two like atoms of a non-metal or metalloid to those atoms."], "caution": "The crystal's structure or ground state is in some doubt; see the notes after the results.", "structure": {"cell": {"a": 3.548, "c": 5.722}, "sites": [["In", "2b", "1/3", "2/3", 0], ["N", "2b", "1/3", "2/3", 0.3794]], "relaxed_in": "r²SCAN", "starting_structure": "a measured one from the Crystallography Open Database"}, "values": {"mean_charges_e": {"In": 1.55, "N": -1.55}, "mean_basin_volumes_Å3": {"In": 15.6, "N": 15.6}}, "ground_state": {"method": "r²SCAN", "program": "our DFT code", "energy_above_hull_meV_per_atom": 0, "magnetic_order": "none"}, "notes_on_the_results": {"notes": ["The remaining notes are on the crystal's structure and ground state.", "In r²SCAN, a gap as narrow as this crystal's is often half the real one, or less."]}, "run_times": {"this_property": ["Our DFT code, r²SCAN single point with Bader charges (4 atoms, 4,332 k-points): 11 s on 4 vCPUs (AMD EPYC)."]}}